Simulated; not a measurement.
{"series": "the step X• + H₂O → X–OH + H (X is the site's own atom), at the dangling bonds in a stack of SiO₂ on relaxed Si₀.₅Ge₀.₅(001)", "what_changes": "the site", "about": "These values are gathered from the members' own records, and the series may have further members that aren't given here. A pair of members is compared in the methods that have both. The methods disagree on it if two put it in opposite orders, each by more than any stated margin, and it's otherwise too close to tell if one is within that margin. Signs are counted likewise. A percentage is null where the mean size is within the margin. Agreement between methods doesn't show that they're right.", "quantities": [{"quantity": "the barrier from the start, in eV", "methods_and_checks": ["Plane-wave PAW DFT, with waves that fade out about a cutoff of 510 eV and end at 561, the one k-point (¼, ¼, ¼) and 0.01 eV of Gaussian smearing. A learned potential proposed each route, and r²SCAN and HSE06 each relaxed its ends and its elastic band, unless a member's note says otherwise. The other hybrids are single points on HSE06's path, and the other functionals on r²SCAN's. Each member has its own lowest route, so the partner atoms can differ, as well as what the series changes. A route has a start and an end. Each is this route's own local minimum, with the reactants or the products side by side, and their lowest form can lie well under it. A site alone was relaxed once from the clean stack's structure, with no search for lower forms. Against 10 measured activation energies of H₂'s reaction with dangling bonds and of the H's loss, with zero-point terms, HSE06 was 0.35 eV off on average (16% of their size). That missed our marks, but beat predicting no change between like cases. The others' mean misses were: HISS 0.36 eV (17%), r²SCAN 0.39 eV (18%). At the Si and Ge of a channel, its barriers counted from H₂ in the gas were on average 0.33 eV too low (21%), and its energies to free an H atom 0.48 eV too high (18%). Some of the measured barriers count from H₂ dissolved in the oxide, which could move that first error by 0.1 eV (6%) either way. Those are all in Si, SiGe, SiC or SiO₂, and no other material's, passivant's or step's energy was checked."], "members": [{"member": "a dangling bond on Ge, backed by two Si and one Ge, at H106, 0.9 Å into the Si₀.₅Ge₀.₅ from interface 1, relaxed Si₀.₅Ge₀.₅(001) under SiO₂", "note": "In HSE06 and r²SCAN the H that is given off ends bonded to Si90, and not as a free atom. In r²SCAN another route's end, with the products placed otherwise, lies 0.32 eV under this one's, so the barrier from there is that much higher.", "HSE06": 1.04, "HISS": 1.23, "LC-ωPBE": 1.25, "r²SCAN": 0.94, "r²SCAN+rVV10": 0.92, "RPBE": 0.87}, {"member": "a dangling bond on Ge, backed by two Si and one Ge, at H107, 1.4 Å into the Si₀.₅Ge₀.₅ from interface 1, relaxed Si₀.₅Ge₀.₅(001) under SiO₂", "note": "In HSE06 and r²SCAN the H that is given off ends bonded to Si92, and not as a free atom. In r²SCAN the path passes a well of at least 0.27 eV, so it is more than one step, and only one of its tops was climbed.", "HSE06": 1.64, "HISS": 1.8, "LC-ωPBE": 1.73, "r²SCAN": 1.57, "r²SCAN+rVV10": 1.57, "RPBE": 1.46}, {"member": "a dangling bond on Ge, backed by two Si and one Ge, at H109, 0.5 Å into the Si₀.₅Ge₀.₅ from interface 2, relaxed Si₀.₅Ge₀.₅(001) under SiO₂", "note": "In HSE06 and r²SCAN the H that is given off ends bonded to Si15, and not as a free atom.", "HSE06": 1.28, "HISS": 1.41, "LC-ωPBE": 1.32, "r²SCAN": 1.18, "r²SCAN+rVV10": 1.18, "RPBE": 1.1}], "agreement": {"margin": 0.05, "all methods": {"on_each_member's_sign": {"agree": 3, "disagree": 0}, "on_each_pair's_order": {"agree": 3, "disagree": 0}}, "HISS against HSE06": {"on_each_member's_sign": {"agree": 3, "disagree": 0}, "on_each_pair's_order": {"agree": 3, "disagree": 0}, "mean_difference": 0.16, "mean_absolute_difference_as_percent_of_the_mean_size": 12.1, "mean_absolute_difference_in_changes_between_members_as_percent_of_their_mean_size": 10.0}, "LC-ωPBE against HSE06": {"on_each_member's_sign": {"agree": 3, "disagree": 0}, "on_each_pair's_order": {"agree": 3, "disagree": 0}, "mean_difference": 0.113, "mean_absolute_difference_as_percent_of_the_mean_size": 8.6, "mean_absolute_difference_in_changes_between_members_as_percent_of_their_mean_size": 28.3}, "r²SCAN against HSE06": {"on_each_member's_sign": {"agree": 3, "disagree": 0}, "on_each_pair's_order": {"agree": 3, "disagree": 0}, "mean_difference": -0.09, "mean_absolute_difference_as_percent_of_the_mean_size": 6.8, "mean_absolute_difference_in_changes_between_members_as_percent_of_their_mean_size": 5.0}, "r²SCAN+rVV10 against HSE06": {"on_each_member's_sign": {"agree": 3, "disagree": 0}, "on_each_pair's_order": {"agree": 3, "disagree": 0}, "mean_difference": -0.0967, "mean_absolute_difference_as_percent_of_the_mean_size": 7.3, "mean_absolute_difference_in_changes_between_members_as_percent_of_their_mean_size": 8.3}, "RPBE against HSE06": {"on_each_member's_sign": {"agree": 3, "disagree": 0}, "on_each_pair's_order": {"agree": 3, "disagree": 0}, "mean_difference": -0.177, "mean_absolute_difference_as_percent_of_the_mean_size": 13.4, "mean_absolute_difference_in_changes_between_members_as_percent_of_their_mean_size": 1.7}}}, {"quantity": "the reverse barrier, in eV", "methods_and_checks": ["Plane-wave PAW DFT, with waves that fade out about a cutoff of 510 eV and end at 561, the one k-point (¼, ¼, ¼) and 0.01 eV of Gaussian smearing. A learned potential proposed each route, and r²SCAN and HSE06 each relaxed its ends and its elastic band, unless a member's note says otherwise. The other hybrids are single points on HSE06's path, and the other functionals on r²SCAN's. Each member has its own lowest route, so the partner atoms can differ, as well as what the series changes. A route has a start and an end. Each is this route's own local minimum, with the reactants or the products side by side, and their lowest form can lie well under it. A site alone was relaxed once from the clean stack's structure, with no search for lower forms. Against 10 measured activation energies of H₂'s reaction with dangling bonds and of the H's loss, with zero-point terms, HSE06 was 0.35 eV off on average (16% of their size). That missed our marks, but beat predicting no change between like cases. The others' mean misses were: HISS 0.36 eV (17%), r²SCAN 0.39 eV (18%). At the Si and Ge of a channel, its barriers counted from H₂ in the gas were on average 0.33 eV too low (21%), and its energies to free an H atom 0.48 eV too high (18%). Some of the measured barriers count from H₂ dissolved in the oxide, which could move that first error by 0.1 eV (6%) either way. Those are all in Si, SiGe, SiC or SiO₂, and no other material's, passivant's or step's energy was checked."], "members": [{"member": "a dangling bond on Ge, backed by two Si and one Ge, at H106, 0.9 Å into the Si₀.₅Ge₀.₅ from interface 1, relaxed Si₀.₅Ge₀.₅(001) under SiO₂", "note": "In HSE06 and r²SCAN the H that is given off ends bonded to Si90, and not as a free atom. In r²SCAN another route's end, with the products placed otherwise, lies 0.32 eV under this one's, so the barrier from there is that much higher.", "HSE06": 0.42, "HISS": 0.52, "LC-ωPBE": 0.56, "r²SCAN": 0.44, "r²SCAN+rVV10": 0.43, "RPBE": 0.36}, {"member": "a dangling bond on Ge, backed by two Si and one Ge, at H107, 1.4 Å into the Si₀.₅Ge₀.₅ from interface 1, relaxed Si₀.₅Ge₀.₅(001) under SiO₂", "note": "In HSE06 and r²SCAN the H that is given off ends bonded to Si92, and not as a free atom. In r²SCAN the path passes a well of at least 0.27 eV, so it is more than one step, and only one of its tops was climbed.", "HSE06": 0.82, "HISS": 1.0, "LC-ωPBE": 1.02, "r²SCAN": 0.84, "r²SCAN+rVV10": 0.84, "RPBE": 0.65}, {"member": "a dangling bond on Ge, backed by two Si and one Ge, at H109, 0.5 Å into the Si₀.₅Ge₀.₅ from interface 2, relaxed Si₀.₅Ge₀.₅(001) under SiO₂", "note": "In HSE06 and r²SCAN the H that is given off ends bonded to Si15, and not as a free atom.", "HSE06": 0.89, "HISS": 1.08, "LC-ωPBE": 1.16, "r²SCAN": 0.86, "r²SCAN+rVV10": 0.85, "RPBE": 0.71}], "agreement": {"margin": 0.05, "all methods": {"on_each_member's_sign": {"agree": 3, "disagree": 0}, "on_each_pair's_order": {"agree": 2, "disagree": 0, "too_close_to_tell": 1}}, "HISS against HSE06": {"on_each_member's_sign": {"agree": 3, "disagree": 0}, "on_each_pair's_order": {"agree": 3, "disagree": 0}, "mean_difference": 0.157, "mean_absolute_difference_as_percent_of_the_mean_size": 22.1, "mean_absolute_difference_in_changes_between_members_as_percent_of_their_mean_size": 19.1}, "LC-ωPBE against HSE06": {"on_each_member's_sign": {"agree": 3, "disagree": 0}, "on_each_pair's_order": {"agree": 3, "disagree": 0}, "mean_difference": 0.203, "mean_absolute_difference_as_percent_of_the_mean_size": 28.6, "mean_absolute_difference_in_changes_between_members_as_percent_of_their_mean_size": 27.7}, "r²SCAN against HSE06": {"on_each_member's_sign": {"agree": 3, "disagree": 0}, "on_each_pair's_order": {"agree": 2, "disagree": 0, "too_close_to_tell": 1}, "mean_difference": 0.00333, "mean_absolute_difference_as_percent_of_the_mean_size": 3.3, "mean_absolute_difference_in_changes_between_members_as_percent_of_their_mean_size": 10.6}, "r²SCAN+rVV10 against HSE06": {"on_each_member's_sign": {"agree": 3, "disagree": 0}, "on_each_pair's_order": {"agree": 2, "disagree": 0, "too_close_to_tell": 1}, "mean_difference": -0.00333, "mean_absolute_difference_as_percent_of_the_mean_size": 3.3, "mean_absolute_difference_in_changes_between_members_as_percent_of_their_mean_size": 12.8}, "RPBE against HSE06": {"on_each_member's_sign": {"agree": 3, "disagree": 0}, "on_each_pair's_order": {"agree": 3, "disagree": 0}, "mean_difference": -0.137, "mean_absolute_difference_as_percent_of_the_mean_size": 19.2, "mean_absolute_difference_in_changes_between_members_as_percent_of_their_mean_size": 25.5}}}, {"quantity": "the reaction energy, in eV", "methods_and_checks": ["Plane-wave PAW DFT, with waves that fade out about a cutoff of 510 eV and end at 561, the one k-point (¼, ¼, ¼) and 0.01 eV of Gaussian smearing. A learned potential proposed each route, and r²SCAN and HSE06 each relaxed its ends and its elastic band, unless a member's note says otherwise. The other hybrids are single points on HSE06's path, and the other functionals on r²SCAN's. Each member has its own lowest route, so the partner atoms can differ, as well as what the series changes. A route has a start and an end. Each is this route's own local minimum, with the reactants or the products side by side, and their lowest form can lie well under it. A site alone was relaxed once from the clean stack's structure, with no search for lower forms. Against 10 measured activation energies of H₂'s reaction with dangling bonds and of the H's loss, with zero-point terms, HSE06 was 0.35 eV off on average (16% of their size). That missed our marks, but beat predicting no change between like cases. The others' mean misses were: HISS 0.36 eV (17%), r²SCAN 0.39 eV (18%). At the Si and Ge of a channel, its barriers counted from H₂ in the gas were on average 0.33 eV too low (21%), and its energies to free an H atom 0.48 eV too high (18%). Some of the measured barriers count from H₂ dissolved in the oxide, which could move that first error by 0.1 eV (6%) either way. Those are all in Si, SiGe, SiC or SiO₂, and no other material's, passivant's or step's energy was checked."], "members": [{"member": "a dangling bond on Ge, backed by two Si and one Ge, at H106, 0.9 Å into the Si₀.₅Ge₀.₅ from interface 1, relaxed Si₀.₅Ge₀.₅(001) under SiO₂", "note": "In HSE06 and r²SCAN the H that is given off ends bonded to Si90, and not as a free atom. In r²SCAN another route's end, with the products placed otherwise, lies 0.32 eV under this one's, so the barrier from there is that much higher.", "HSE06": 0.62, "HISS": 0.71, "LC-ωPBE": 0.69, "r²SCAN": 0.49, "r²SCAN+rVV10": 0.49, "RPBE": 0.51}, {"member": "a dangling bond on Ge, backed by two Si and one Ge, at H107, 1.4 Å into the Si₀.₅Ge₀.₅ from interface 1, relaxed Si₀.₅Ge₀.₅(001) under SiO₂", "note": "In HSE06 and r²SCAN the H that is given off ends bonded to Si92, and not as a free atom. In r²SCAN the path passes a well of at least 0.27 eV, so it is more than one step, and only one of its tops was climbed.", "HSE06": 0.82, "HISS": 0.8, "LC-ωPBE": 0.71, "r²SCAN": 0.72, "r²SCAN+rVV10": 0.73, "RPBE": 0.8}, {"member": "a dangling bond on Ge, backed by two Si and one Ge, at H109, 0.5 Å into the Si₀.₅Ge₀.₅ from interface 2, relaxed Si₀.₅Ge₀.₅(001) under SiO₂", "note": "In HSE06 and r²SCAN the H that is given off ends bonded to Si15, and not as a free atom.", "HSE06": 0.38, "HISS": 0.33, "LC-ωPBE": 0.16, "r²SCAN": 0.32, "r²SCAN+rVV10": 0.33, "RPBE": 0.39}], "agreement": {"margin": 0.05, "all methods": {"on_each_member's_sign": {"agree": 3, "disagree": 0}, "on_each_pair's_order": {"agree": 2, "disagree": 0, "too_close_to_tell": 1}}, "HISS against HSE06": {"on_each_member's_sign": {"agree": 3, "disagree": 0}, "on_each_pair's_order": {"agree": 3, "disagree": 0}, "mean_difference": 0.00667, "mean_absolute_difference_as_percent_of_the_mean_size": 8.8, "mean_absolute_difference_in_changes_between_members_as_percent_of_their_mean_size": 31.8}, "LC-ωPBE against HSE06": {"on_each_member's_sign": {"agree": 3, "disagree": 0}, "on_each_pair's_order": {"agree": 2, "disagree": 0, "too_close_to_tell": 1}, "mean_difference": -0.0867, "mean_absolute_difference_as_percent_of_the_mean_size": 22.0, "mean_absolute_difference_in_changes_between_members_as_percent_of_their_mean_size": 65.9}, "r²SCAN against HSE06": {"on_each_member's_sign": {"agree": 3, "disagree": 0}, "on_each_pair's_order": {"agree": 3, "disagree": 0}, "mean_difference": -0.0967, "mean_absolute_difference_as_percent_of_the_mean_size": 15.9, "mean_absolute_difference_in_changes_between_members_as_percent_of_their_mean_size": 15.9}, "r²SCAN+rVV10 against HSE06": {"on_each_member's_sign": {"agree": 3, "disagree": 0}, "on_each_pair's_order": {"agree": 3, "disagree": 0}, "mean_difference": -0.09, "mean_absolute_difference_as_percent_of_the_mean_size": 14.8, "mean_absolute_difference_in_changes_between_members_as_percent_of_their_mean_size": 18.2}, "RPBE against HSE06": {"on_each_member's_sign": {"agree": 3, "disagree": 0}, "on_each_pair's_order": {"agree": 3, "disagree": 0}, "mean_difference": -0.04, "mean_absolute_difference_as_percent_of_the_mean_size": 7.7, "mean_absolute_difference_in_changes_between_members_as_percent_of_their_mean_size": 27.3}}}, {"quantity": "the top's height over the separated reactants, with the site neutral, any molecule in the gas and any carrier at the band edge of Si₀.₅Ge₀.₅, in eV", "methods_and_checks": ["Plane-wave PAW DFT, with waves that fade out about a cutoff of 510 eV and end at 561, the one k-point (¼, ¼, ¼) and 0.01 eV of Gaussian smearing. A learned potential proposed each route, and r²SCAN and HSE06 each relaxed its ends and its elastic band, unless a member's note says otherwise. The other hybrids are single points on HSE06's path, and the other functionals on r²SCAN's. Each member has its own lowest route, so the partner atoms can differ, as well as what the series changes. A route has a start and an end. Each is this route's own local minimum, with the reactants or the products side by side, and their lowest form can lie well under it. A site alone was relaxed once from the clean stack's structure, with no search for lower forms. Against 10 measured activation energies of H₂'s reaction with dangling bonds and of the H's loss, with zero-point terms, HSE06 was 0.35 eV off on average (16% of their size). That missed our marks, but beat predicting no change between like cases. The others' mean misses were: HISS 0.36 eV (17%), r²SCAN 0.39 eV (18%). At the Si and Ge of a channel, its barriers counted from H₂ in the gas were on average 0.33 eV too low (21%), and its energies to free an H atom 0.48 eV too high (18%). Some of the measured barriers count from H₂ dissolved in the oxide, which could move that first error by 0.1 eV (6%) either way. Those are all in Si, SiGe, SiC or SiO₂, and no other material's, passivant's or step's energy was checked."], "members": [{"member": "a dangling bond on Ge, backed by two Si and one Ge, at H106, 0.9 Å into the Si₀.₅Ge₀.₅ from interface 1, relaxed Si₀.₅Ge₀.₅(001) under SiO₂", "note": "In HSE06 and r²SCAN the H that is given off ends bonded to Si90, and not as a free atom. In r²SCAN another route's end, with the products placed otherwise, lies 0.32 eV under this one's, so the barrier from there is that much higher.", "HSE06": 1.08, "HISS": 1.2, "LC-ωPBE": 1.27, "r²SCAN": 0.78, "r²SCAN+rVV10": 0.58, "RPBE": 1.29}, {"member": "a dangling bond on Ge, backed by two Si and one Ge, at H107, 1.4 Å into the Si₀.₅Ge₀.₅ from interface 1, relaxed Si₀.₅Ge₀.₅(001) under SiO₂", "note": "In HSE06 and r²SCAN the H that is given off ends bonded to Si92, and not as a free atom. In r²SCAN the path passes a well of at least 0.27 eV, so it is more than one step, and only one of its tops was climbed.", "HSE06": 1.83, "HISS": 1.92, "LC-ωPBE": 1.93, "r²SCAN": 1.54, "r²SCAN+rVV10": 1.33, "RPBE": 2.18}, {"member": "a dangling bond on Ge, backed by two Si and one Ge, at H109, 0.5 Å into the Si₀.₅Ge₀.₅ from interface 2, relaxed Si₀.₅Ge₀.₅(001) under SiO₂", "note": "In HSE06 and r²SCAN the H that is given off ends bonded to Si15, and not as a free atom.", "HSE06": 1.27, "HISS": 1.39, "LC-ωPBE": 1.36, "r²SCAN": 0.98, "r²SCAN+rVV10": 0.78, "RPBE": 1.48}], "agreement": {"margin": 0.05, "all methods": {"on_each_member's_sign": {"agree": 3, "disagree": 0}, "on_each_pair's_order": {"agree": 3, "disagree": 0}}, "HISS against HSE06": {"on_each_member's_sign": {"agree": 3, "disagree": 0}, "on_each_pair's_order": {"agree": 3, "disagree": 0}, "mean_difference": 0.11, "mean_absolute_difference_as_percent_of_the_mean_size": 7.9, "mean_absolute_difference_in_changes_between_members_as_percent_of_their_mean_size": 4.0}, "LC-ωPBE against HSE06": {"on_each_member's_sign": {"agree": 3, "disagree": 0}, "on_each_pair's_order": {"agree": 3, "disagree": 0}, "mean_difference": 0.127, "mean_absolute_difference_as_percent_of_the_mean_size": 9.1, "mean_absolute_difference_in_changes_between_members_as_percent_of_their_mean_size": 13.3}, "r²SCAN against HSE06": {"on_each_member's_sign": {"agree": 3, "disagree": 0}, "on_each_pair's_order": {"agree": 3, "disagree": 0}, "mean_difference": -0.293, "mean_absolute_difference_as_percent_of_the_mean_size": 21.1, "mean_absolute_difference_in_changes_between_members_as_percent_of_their_mean_size": 1.3}, "r²SCAN+rVV10 against HSE06": {"on_each_member's_sign": {"agree": 3, "disagree": 0}, "on_each_pair's_order": {"agree": 3, "disagree": 0}, "mean_difference": -0.497, "mean_absolute_difference_as_percent_of_the_mean_size": 35.6, "mean_absolute_difference_in_changes_between_members_as_percent_of_their_mean_size": 1.3}, "RPBE against HSE06": {"on_each_member's_sign": {"agree": 3, "disagree": 0}, "on_each_pair's_order": {"agree": 3, "disagree": 0}, "mean_difference": 0.257, "mean_absolute_difference_as_percent_of_the_mean_size": 18.4, "mean_absolute_difference_in_changes_between_members_as_percent_of_their_mean_size": 18.7}}}]}